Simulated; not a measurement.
{"film": "CuAl2", "face": "θ-CuAl₂(101)", "precursor": "Cu(acac)2", "co_reactants": ["AlCl3", "H2"], "abbreviations": {"Hacac": "acetylacetone (enol), C5H8O2", "acac": "acetylacetonate, C5H7O2"}, "about": "A calculated cycle of thermal atomic layer deposition (ALD), in growth on one face of the film itself, so it says nothing of nucleation on another material. Its values are calculated, and use a measurement only where they say so. The precursor and the process may never have been tried, and volatility wasn't calculated. * marks an adsorbed species, (g) a gas and (s) a solid. Formulas show which atoms are joined, and no multiple bonds.", "caveat": "In rev-vdW-DF2's tests of this slab with Cl, CO and an adatom, a finer k-mesh than the energies' moved an energy of adsorption by up to 0.03 eV (2.5%), a wider cell (where the site was the same) by 0.01 eV (1.1%), and more held layers by 0.11 eV (10.4%), where the percentages are of those energies' mean size. By rev-vdW-DF2's static energies this ending would take up more Al even at the film's Al-poor limit, so a lone fragment here binds to a face that would probably be partly covered. The film is taken to be this form of the crystal, though it may grow in another, or be amorphous.", "series": ["Thermal ALD on θ-CuAl₂(101) with AlCl3 and then H2, in which the metal's precursor changes", "Thermal ALD on θ-CuAl₂(101) from Cu(acac)2, in which the co-reactant changes", "Thermal ALD from Cu(acac)2 and AlCl3 and then H2, in which the film or its face changes"], "conditions": "Cu(acac)2 at 10 Pa for 2 s, then AlCl3 at 100 Pa for 10 s, then H2 at 100 Pa for 10 s, each followed by 5 s in vacuum. Single AlCl3 units are in equilibrium with larger molecules, which are taken to land as such units with no barrier.", "method": {"slab": "The slab was cut from the crystal at rev-vdW-DF2's lattice (a = 6.044, c = 4.870 Å), and is 6.3 Å thick, with its lowest 42% of atoms held and Al and Cu outermost. In rev-vdW-DF2 its surface energy is 20% above that of the lowest face that was tried, (001), at chemical potentials midway between those of the film's equilibria with its two neighbouring solids.", "dft": "Plane-wave PAW DFT in our DFT code. Each adsorbed fragment and each step was calculated alone on a slab about 11 to 14 Å wide. Learned potentials proposed poses and paths, and rev-vdW-DF2 gave the structures and the adsorbates' harmonic vibrations. r²SCAN+rVV10, optB88-vdW and RPBE are single points on those. optB88-vdW is close kin to rev-vdW-DF2, so their agreement shows little. RPBE has no dispersion, and can leave a molecule unbound on those structures, which acts as a false barrier to its landing, so its kinetics means little for bulky precursors.", "network": "The steps were listed by rule: the loss of each ligand, the scissions of small fragments, chosen transfers of H and of ligands, and the ways to volatile products. A step outside that list may be faster. A metal complex or silane that any of our cycles doses is taken only in the pose in which it lands, even where a step makes it on the face. Some have a form that is lower by 0.2 to about 2 eV, so such a step can be far too slow. A larger ligand breaks down only by the one or two routes that a rough search with the learned potential PET-MAD found easiest, and takes H in one order. That choice matters: for one Ru precursor, adding other cycles' carbon fragments cut the growth 7 to 600 times, and the precursor's own deposition thousands of times. The co-reactant by itself runs on all this cycle's steps, which depend on the precursor's ligands, so its own deposit, and whether growth counts as self-limited, can differ greatly between cycles on one face.", "rates": "Harmonic transition-state theory, on the adsorbates' own modes less a saddle's lowest, with those under 50 cm⁻¹ raised to that, and ideal gases with their full entropy. There's no tunnelling, and equivalent paths count once. Diffusion and a molecule's landing in its adsorbed state are assumed to have no barrier. An atom joins or leaves a solid, with no barrier, as a bare adatom. On a flat face a lone one usually lies well above the solid, so the last ligand may leave more easily at a real step or island. A metal atom can also do so with one of the face's O, as at a kink, and in a further run with one halogen. Either can give etching, which may or may not be real. Where DFT's layers of a compound film's own elements, or of Al or Zn, gather into islands, atoms also pass straight between those and the solids, which can speed etching as well as growth, though a step's values are a lone adatom's. Other atoms first have to leave theirs.", "simulation": "Our own mean-field rate equations, with 15 sites a nm² and nothing fitted to measurements, ran from the clean face for up to 100 cycles. Residues can go on building up for thousands, so even a growth that isn't marked as still changing may later fall, or stop. By-products never return, one with a metal, Si or B but no C or H leaves no faster than its vapour pressure in that functional allows (where it isn't also a reactant, and the calculated solids and 100 Pa of O2 can make it up; RPBE's is often many powers of ten above the others', and can give false etching), and the face keeps its structure. In a cycle, residues stay on top and block the face, and a solid that their chemical potentials favour is only noted. The precursor was also run by itself, on the steps that all its cycles on this face share, and once more with its metal's carbides, nitrides, oxides and phosphides free to grow and one atomic layer of the film within reach. Any carbon of its own can also become graphite, with no barrier, in a third such run, and in no other. In those three its own O, and its N except on a nitride, are crowded as its other fragments are. No other solid has a surface of its own, so the model can miss the growth of an oxide that ends a real window. The cycles ended sooner only where they repeated exactly, or were very slow to integrate. Any others are marked as still changing if their deposit varied by over 5% plus 0.005 atoms a nm² in the last 30, unless they swing. A swing's mean can depend on the time steps. The metal and each calculated compound of the film's two elements can grow, with no barrier to nucleation or to mixing, though a bare metal atom reaches a compound only through its pure solid, and one atomic layer of the earlier film can react in each cycle, or in the whole of a reactant's run by itself. Many windows rest on that depth. Bare foreign adatoms that are under 1e-20 a site name no solid, unless the face also holds islands of them, or bare carbon chains.", "crowding": "A fragment's binding weakens as in DFT's layers of it, or of one with the same two or more atoms other than H, and steeply beyond the densest, which a small cell can make too sharp for a large ligand. Any other, and NH3, is raised by the layer's spreading pressure times its van der Waals footprint, and if it's volatile by at most its binding. Any attraction in DFT's layers is left out, unless single atoms gather into islands. A gas with a calculated vapour pressure counts as volatile above 1e-4 Pa, a sharp switch that can itself start or stop the growth. Only this cycle's own layers lend their curves, so another cycle on this face may crowd the same fragment differently. A molecule that may lie on top of the layer takes almost no room, so one that evaporates slowly can pile up past a layer. A metal complex's saddle is raised as its reactants are, and any other by the mean of its two sides. There are no hydrogen bonds between unlike species, so NH3 and H2O are hindered too much. In 5678 of our rev-vdW-DF2 calculations of a fragment or a saddle in a layer of another, made after this rule was chosen, the mean rise was 0.52 eV, and 0.80 eV by this rule, whose mean error was 0.50 eV (77% of the rises' mean size). 40% of those layers were of O, CO, Cl or F, and 75% on pure metals. A full layer can jam, since a step's products need their whole size in it, which can give a false lack of growth. Growth can be very sensitive to those sizes: making one residue 7% smaller cut one cycle's a hundredfold, and giving fragments that differ only in H their own sizes, in place of one, moved some onsets by over 200 K, in several functionals alike. The model also assumes that H crowds only H, that bare metal atoms crowd only each other, that a co-reactant's own O, N, halogen, Si, B, Al or Zn species crowd only each other (but for O beside a halide or oxide precursor), and that all the rest crowd each other. In DFT's layers those groups do crowd each other. The assumption stands in for a real layer's defects and for reactions on top of it, so the groups' amounts can add up to more than a real face holds. One further run has a single group. Where a layer was calculated in two cells, and its lone fragment binds more strongly in the wider one than in the narrower, that gain is left out, as is any smaller repulsion."}, "checks_against_measurements": ["This model missed our pass mark against published processes (70% of each outcome right, and temperatures within 50 K, better than guessing their median and 75% in order). So did an earlier version, whose cases guided its changes. It ran at its own doses, on flat faces, and is fitted to no case, but wasn't built blind to any. Growth counted, self-limited or not, at any temperature that the paper tried, unless one foreign solid stayed favoured. The figures are rev-vdW-DF2's. Its new cases are too few for a pass. Of 6 processes that grew the metal, it grew it in 3, but all of those are just old cases with one more dose. In 6 that grew an oxide or a nitride, it grew no metal, but nothing else either. For 7 precursors, its temperatures of decomposition were a mean 219 K from the published ones (42% of the absolute temperature; +162 K with its sign), or 120 K (23%; +40 K) if their carbon can become graphite, against 85 K for guessing their median. Many of the published ones are only upper bounds, and one is disputed. On the old cases, which are no test of the changes, it grew the metal in 19 of the 24 that did (RPBE in 4, and rev-vdW-DF2 in 2 if every adsorbate crowds every other), and wrongly in 3 of the 11 that didn't. It was off by 78 K (16%; +58 K) in 18 lowest reported temperatures of growth, against 47 K for guessing, and by 267 K (50%; +255 K) in 8 of decomposition, or 126 K (24%; +37 K) with graphite, against 86 K. Temperatures outside 50 to 650 °C count as those ends, and without graphite 9 of the 15 precursors didn't decompose below 650 °C. Most of the processes that grew the metal burn the ligands of Ru, Rh or Ir, and none confirms the model's growth from a chloride, or of a silicide or an aluminide.", "The model also missed our pass mark on published processes for Co, Cu, Ni, Pt, W and four nitrides, with no silicide or aluminide among them. They were listed beforehand, but the model was then changed after runs on closely related cycles, and a few weren't calculated. In rev-vdW-DF2 it grew the metal in 13 of 15 that did (7 if every adsorbate crowds every other, and 4 in RPBE), though two of those were only a Cu precursor's own decomposition. The count stayed at 13 until more of nitrogen's steps were added, which made it 14, but that came after these results had been seen, so the gain is no test. It grew the metal in just 2 of 12 more that had been set aside as poorer tests. It grew a conducting nitride in 2 of 10 that did, and only from 450 °C. Of 28 that gave an oxide, another nitride or nothing, it wrongly grew the conductor in 11 (4 with that crowding), and nothing in 14. With O₂ or O₃ as the only co-reactant, all 12 processes of Co, Cu, Ni and W really gave oxides, but it gave the metal in 7. It was off by a mean 122 K (23% of the absolute temperature; +89 K with its sign) in 11 lowest reported temperatures of growth, most of all on the nitrides, against 79 K for guessing their median. In 11 temperatures of decomposition, many only bounds and none on Cu or Ni, it was off by 264 K (51%; +264 K), or 135 K (26%; +84 K) with graphite, against 66 K. Those figures count as 650 °C the 2 that didn't grow below that, and the 7 that didn't decompose (1 with graphite).", "Against the tabulated enthalpies of 26 whole reactions of 12 precursors (halides, carbonyls and RuO₄), for each molecule of precursor, the mean absolute error was 1.57 eV (47% of the mean size) in rev-vdW-DF2, 1.59 (47%) in r²SCAN+rVV10, 1.94 (57%) in optB88-vdW and 1.76 (52%) in RPBE. Every one was too far uphill in every method, so the methods' spread doesn't show this error. VASP repeated three of them in all but RPBE, and was a further 0.05 to 0.36 eV uphill (2% to 13% of the error). In rev-vdW-DF2, 93 differences between them of over 0.3 eV (5.1 on average) were 15% off, and 95% had the right sign. So rev-vdW-DF2 missed our pass mark (0.5 eV and 15%). For 3 that burn two precursors' ligands, the mean absolute error was 5.53 eV (8.9% of the mean size) in rev-vdW-DF2, 4.46 (7.1%) in r²SCAN+rVV10, 5.67 (9.1%) in optB88-vdW and 4.88 (7.8%) in RPBE. So rev-vdW-DF2 missed our pass mark (the same).", "Against 15 barriers of small molecules on Ru, Rh, Ir and NiAl, derived from measurements (three are those of functionals that match molecular beams, one of them RPBE), the mean absolute error was 0.41 eV (46% of the mean size) in rev-vdW-DF2, 0.50 (55%) in r²SCAN+rVV10, 0.35 (39%) in optB88-vdW and 0.16 (18%) in RPBE. On average rev-vdW-DF2 put the 7 from the gas 0.56 eV (77%) too low, the 5 splittings on the surface 0.29 eV (31%) too low and the 3 recombinations 0.28 eV (22%) too high. In rev-vdW-DF2, 29 differences between them of over 0.2 eV (0.87 on average) were 58% off, and 86% had the right sign. So rev-vdW-DF2 missed our pass mark (0.2 eV and 25%, with differences under 50% off and 85% right in sign). RPBE met it. Trends between faces are barely tested. No measured case had a halogen, a precursor or a large ligand, or was on Mo or a silicide.", "Against 9 binding energies of H, O and small molecules on Ru, Rh and Ir, derived from measurements, the mean absolute error was 0.33 eV (29% of the mean size) in rev-vdW-DF2, 0.49 (43%) in r²SCAN+rVV10, 0.33 (29%) in optB88-vdW and 0.29 (25%) in RPBE. In rev-vdW-DF2, all of them were too strong. RPBE's error is mostly that of NH₃ and two alkanes, which it binds too weakly or not at all. In rev-vdW-DF2, 7 differences between them of over 0.2 eV (0.61 on average) were 25% off, and 100% had the right sign. So rev-vdW-DF2 missed our pass mark (0.2 eV and 25%, with differences under 50% off and 85% right in sign). Trends between faces are barely tested. No measured case had a halogen, a precursor or a large ligand, or was on Mo or a compound."], "this_network": {"fragments": 72, "steps": {"with a saddle": 99, "with no saddle on their lowest proposed path": 4, "with an estimated top": 1, "dropped, since a fragment of theirs falls apart by itself": 1}, "layers": 15}, "how_steps_are_given": "Each functional's list is the reaction energy and the barrier (electronic, in eV), and log10 of the rate constant per second at 200, 300 and 400 °C. All are for the bare face, and count from reactants that lie apart, so crowding changes them. A rate is the constant times each reactant's coverage, and a landing's is for one site at its dose's pressure. The bonds and the prefactor are rev-vdW-DF2's, and the prefactor goes with the electronic barrier at 300 °C. The lists of fastest steps rank only scissions, chosen transfers and desorption, and not additions or most other reverse steps, which may be faster.", "cycle": {"simulation": "rev-vdW-DF2's at 550 °C", "outcome": "self-limited growth, off the film's composition", "its last cycle's balance for each Cu atom, to two figures, without traces but with side reactions, which an endless supply of gas can make huge": "1.9 Cu(acac)2(g) + 22 AlCl3(g) + 15 H2(g) → Cu(s) + 0.21 AlHCl2(g) + 22 AlCl(g) + 0.93 CuCl(g) + 0.45 CH3CHCHC(CH3)O(g) + 0.22 CH3CCH(g) + 4.5 C2H2(g) + 7.3 CO(g) + 0.1 CH3(g) + 43 HCl(g)", "route": "One closed route along that cycle's net flows, for one unit of Cu. Others run beside it, so its net reaction needn't be the balance. On balance this route takes up no H2.", "net": {"reaction": "Cu(acac)2(g) + 4 AlCl3(g) → Cu(s) + 4 AlCl(g) + 3 C2H2(g) + 4 CO(g) + 8 HCl(g)", "electronic energy, and free energy at 200, 300 and 400 °C with each gas at 1 bar, in eV": {"rev-vdW-DF2": [26.22, 14.82, 12.76, 10.69], "r²SCAN+rVV10": [29.5, 18.1, 16.03, 13.97], "optB88-vdW": [26.23, 14.84, 12.77, 10.7], "RPBE": [23.98, 12.58, 10.52, 8.45]}, "agreement": "The functionals agree on the sign at 300 °C, where they differ by up to 5.51 eV, or 42% of its mean size.", "by_other_methods": {"about": "Enthalpy at 298 K, partly from measurement. The gases and the solid's free atoms are in each method, in Gaussians, with rev-vdW-DF2's vibrations. The atoms condense by their elements' measured enthalpies of sublimation (CRC Handbook, 2000), and a compound forms from its elements in rev-vdW-DF2. It has no spin–orbit coupling, whose lowering of a heavy atom would put deposition further downhill. No rate or simulation uses it. Against the tabulated enthalpies of 12 reductions of gaseous halides and oxides by H₂, the mean absolute error was 0.46 eV (20% of the mean size) in ωB97M-V, 0.55 (23%) in ωB97M(2) and 0.35 (15%) in CCSD(T). So ωB97M-V missed our pass mark (0.5 eV and 15%). On the 26 reactions by which the slabs' methods were checked, the mean absolute error was 0.72 eV (21% of the mean size) in ωB97M-V, 0.85 (25%) in ωB97M(2) and 0.32 (9.4%) in CCSD(T). On the 3 that burn ligands, the mean absolute error was 1.68 eV (2.7% of the mean size) in ωB97M-V, 1.68 (2.7%) in ωB97M(2) and 0.32 (2.1%) in CCSD(T) (on the 1 that gave a value). No scored case had Rh or Ir.", "enthalpy_at_25_°C_eV": {"ωB97M-V": 24.12, "ωB97M(2)": 23.79}}}, "doses": [{"dose": "Cu(acac)2", "sum": "Cu(acac)2(g) → Cu(s) + 2 C2H2(g) + 2 CHCC* + 4 H2(g) + 4 O*", "steps": [{"step": "Cu(acac)2(g) → Cu(acac)2*", "rev-vdW-DF2": [-4.47, 0.0, 3.7, 3.7, 3.6], "r²SCAN+rVV10": [-4.61, 0.0, 3.7, 3.7, 3.6], "optB88-vdW": [-4.74, 0.0, 3.7, 3.7, 3.6], "RPBE": [-2.16, 0.0, 3.7, 3.7, 3.6]}, {"step": "Cu(acac)2* → Cu(acac)* + acac*, with no saddle by assumption", "note": "Many starts of Cu(acac)2* fell apart as they relaxed on the learned potential PET-MAD, so the simulation lets it split and rejoin with no saddle, beside any path that has one. DFT didn't test that.", "reaction_energy_eV": {"rev-vdW-DF2": -0.45, "r²SCAN+rVV10": -0.52, "optB88-vdW": -0.38, "RPBE": -0.81}}, {"step": "Cu(acac)* → Cu* + acac*", "note": "Its lowest proposed path had no saddle. Any further barrier is the height of a pose on that path over the lowest one.", "rev-vdW-DF2": [-0.21, 0.0, 13.0, 13.1, 12.9], "r²SCAN+rVV10": [-0.2, 0.0, 13.0, 13.1, 13.0], "optB88-vdW": [-0.21, 0.0, 13.0, 13.1, 13.1], "RPBE": [-0.24, 0.0, 12.7, 12.6, 12.6], "log10_prefactor": 13.1}, {"step": "acac* → CH3CCHC(CH3)O* + O*", "times": "2", "rev-vdW-DF2": [-0.79, 0.41, 7.7, 8.3, 8.8], "r²SCAN+rVV10": [-0.97, 0.46, 7.2, 7.9, 8.4], "optB88-vdW": [-0.95, 0.36, 8.2, 8.8, 9.1], "RPBE": [0.22, 1.1, 0.3, 2.3, 3.6], "bonds_at_the_saddle": "C–O 1.94 Å", "log10_prefactor": 12.0}, {"step": "CH3CCHC(CH3)O* → CH3CCHCCH3* + O*", "times": "2", "rev-vdW-DF2": [-0.97, 0.63, 7.6, 8.7, 9.5], "r²SCAN+rVV10": [-0.87, 0.79, 5.9, 7.3, 8.3], "optB88-vdW": [-1.11, 0.58, 8.1, 9.1, 9.9], "RPBE": [-1.07, 0.27, 11.4, 11.9, 12.2], "bonds_at_the_saddle": "C–O 2.14 Å", "log10_prefactor": 14.3}, {"step": "CH3CCHCCH3* → CH3CCHCCH2* + H*", "times": "2", "rev-vdW-DF2": [0.06, 0.98, 3.8, 5.4, 6.5], "r²SCAN+rVV10": [-0.24, 0.85, 5.1, 6.5, 7.4], "optB88-vdW": [0.13, 1.04, 3.1, 4.8, 6.0], "RPBE": [0.18, 1.09, 2.5, 4.3, 5.6], "bonds_at_the_saddle": "C–H 1.69 Å", "log10_prefactor": 14.0}, {"step": "CH3CCHCCH2* → CH2CCH* + CH3C*", "times": "2", "rev-vdW-DF2": [0.76, 1.78, -5.2, -2.1, 0.2], "r²SCAN+rVV10": [0.76, 1.83, -5.8, -2.5, -0.2], "optB88-vdW": [0.72, 1.77, -5.2, -2.0, 0.2], "RPBE": [0.74, 1.98, -7.3, -3.8, -1.3], "bonds_at_the_saddle": "C–C 2.08 Å", "log10_prefactor": 13.6}, {"step": "CH2CCH* → CH2CC* + H*", "times": "2", "rev-vdW-DF2": [0.45, 1.54, -1.3, 1.3, 3.2], "r²SCAN+rVV10": [0.49, 1.66, -2.5, 0.3, 2.3], "optB88-vdW": [0.45, 1.61, -2.0, 0.7, 2.7], "RPBE": [0.6, 1.68, -2.7, 0.1, 2.2], "bonds_at_the_saddle": "C–H 1.59 Å", "log10_prefactor": 14.9}, {"step": "CH2CC* → CHCC* + H*", "times": "2", "rev-vdW-DF2": [0.39, 1.46, -0.3, 2.2, 3.9], "r²SCAN+rVV10": [0.22, 1.39, 0.5, 2.8, 4.4], "optB88-vdW": [0.38, 1.51, -0.8, 1.7, 3.5], "RPBE": [0.4, 1.35, 0.9, 3.1, 4.7], "bonds_at_the_saddle": "C–H 1.73 Å", "log10_prefactor": 15.0}, {"step": "CH3C* → CH2C* + H*", "times": "2", "rev-vdW-DF2": [0.14, 1.03, 3.0, 4.6, 5.8], "r²SCAN+rVV10": [0.1, 0.91, 4.2, 5.7, 6.7], "optB88-vdW": [0.12, 1.09, 2.3, 4.1, 5.4], "RPBE": [0.22, 1.16, 1.6, 3.5, 4.8], "bonds_at_the_saddle": "C–H 1.53 Å", "log10_prefactor": 13.7}, {"step": "CH2C* → CHC* + H*", "times": "2", "rev-vdW-DF2": [0.36, 1.12, 2.8, 4.5, 5.8], "r²SCAN+rVV10": [0.12, 1.19, 1.9, 3.9, 5.2], "optB88-vdW": [0.4, 1.19, 2.0, 3.9, 5.3], "RPBE": [0.59, 1.35, 0.3, 2.5, 4.1], "bonds_at_the_saddle": "C–H 1.78 Å", "log10_prefactor": 14.4}, {"step": "CHC* + H* → C2H2*", "times": "2", "rev-vdW-DF2": [-0.69, 1.09, 2.1, 4.1, 5.5], "r²SCAN+rVV10": [-0.56, 1.29, 0.0, 2.3, 4.0], "optB88-vdW": [-0.73, 1.07, 2.3, 4.3, 5.6], "RPBE": [-0.9, 0.95, 3.6, 5.3, 6.5], "bonds_at_the_saddle": "C–H 1.89 Å", "log10_prefactor": 13.7}, {"step": "C2H2* → C2H2(g)", "times": "2", "rev-vdW-DF2": [2.01, 2.01, -3.8, -0.2, 2.3], "r²SCAN+rVV10": [2.24, 2.24, -6.3, -2.2, 0.6], "optB88-vdW": [2.02, 2.02, -3.9, -0.3, 2.2], "RPBE": [1.45, 1.45, 2.2, 4.7, 6.5], "log10_prefactor": 17.5}, {"step": "2 H* → H2*", "times": "4", "rev-vdW-DF2": [0.45, 1.13, 1.8, 3.9, 5.4], "r²SCAN+rVV10": [0.78, 1.2, 1.1, 3.3, 4.8], "optB88-vdW": [0.41, 1.2, 1.1, 3.3, 4.9], "RPBE": [0.34, 1.17, 1.5, 3.6, 5.1], "bonds_at_the_saddle": "H–H 1.23 Å", "log10_prefactor": 13.9}, {"step": "H2* → H2(g)", "times": "4", "rev-vdW-DF2": [0.04, 0.04, 11.5, 11.4, 11.4], "r²SCAN+rVV10": [0.04, 0.04, 11.6, 11.5, 11.4], "optB88-vdW": [0.06, 0.06, 11.4, 11.3, 11.3], "RPBE": [-0.01, 0.0, 12.1, 11.9, 11.7], "log10_prefactor": 11.8}, {"step": "Cu* → Cu(s)", "reaction_energy_eV": {"rev-vdW-DF2": 0.0, "r²SCAN+rVV10": 0.02, "optB88-vdW": -0.02, "RPBE": 0.13}}]}, {"dose": "AlCl3", "sum": "4 AlCl3(g) + 2 CHCC* + 4 O* → 4 AlCl(g) + 4 CO(g) + 2 HCl(g) + C2* + 6 Cl*", "steps": [{"step": "AlCl3(g) → AlCl3*", "times": "4", "rev-vdW-DF2": [-1.56, 0.0, 4.0, 4.7, 4.8], "r²SCAN+rVV10": [-1.78, 0.0, 3.1, 4.2, 4.7], "optB88-vdW": [-1.61, 0.0, 3.8, 4.7, 4.8], "RPBE": [-0.78, 0.0, 4.8, 4.8, 4.8]}, {"step": "AlCl3* → AlCl2* + Cl*", "times": "4", "rev-vdW-DF2": [0.02, 0.07, 12.1, 12.2, 12.3], "r²SCAN+rVV10": [0.01, 0.05, 12.3, 12.4, 12.4], "optB88-vdW": [0.06, 0.06, 12.1, 12.3, 12.3], "RPBE": [0.02, 0.05, 12.3, 12.4, 12.4], "bonds_at_the_saddle": "Al–Cl 3.07 Å", "log10_prefactor": 12.8}, {"step": "AlCl2* → AlCl* + Cl*", "times": "4", "rev-vdW-DF2": [-0.06, 0.3, 9.2, 9.7, 10.1], "r²SCAN+rVV10": [-0.18, 0.26, 9.6, 10.1, 10.4], "optB88-vdW": [0.01, 0.36, 8.5, 9.2, 9.6], "RPBE": [-0.15, 0.3, 9.2, 9.7, 10.1], "bonds_at_the_saddle": "Al–Cl 2.88 Å", "log10_prefactor": 12.3}, {"step": "CHCC* → C2* + CH*", "times": "2", "rev-vdW-DF2": [0.94, 1.42, -1.7, 0.8, 2.6], "r²SCAN+rVV10": [0.86, 1.37, -1.2, 1.2, 3.0], "optB88-vdW": [0.87, 1.37, -1.2, 1.2, 3.0], "RPBE": [1.16, 1.56, -3.2, -0.4, 1.6], "bonds_at_the_saddle": "C–C 2.09 Å", "log10_prefactor": 13.3}, {"step": "AlCl* → AlCl(g)", "times": "4", "rev-vdW-DF2": [1.9, 1.9, -3.9, -0.6, 1.8], "r²SCAN+rVV10": [2.39, 2.39, -9.2, -4.9, -1.9], "optB88-vdW": [1.8, 1.8, -2.8, 0.3, 2.5], "RPBE": [1.69, 1.69, -1.7, 1.3, 3.3], "log10_prefactor": 16.1}, {"step": "C2* → 2 C*", "rev-vdW-DF2": [0.2, 1.51, -3.0, -0.2, 1.7], "r²SCAN+rVV10": [0.33, 1.71, -5.1, -1.9, 0.2], "optB88-vdW": [0.16, 1.45, -2.4, 0.3, 2.1], "RPBE": [0.11, 1.6, -3.9, -1.0, 1.1], "bonds_at_the_saddle": "C–C 2.15 Å", "log10_prefactor": 13.1}, {"step": "CH* → C* + H*", "times": "2", "rev-vdW-DF2": [0.3, 1.31, 0.6, 2.8, 4.4], "r²SCAN+rVV10": [0.26, 1.44, -0.7, 1.8, 3.5], "optB88-vdW": [0.3, 1.31, 0.6, 2.8, 4.4], "RPBE": [0.29, 1.39, -0.2, 2.1, 3.8], "bonds_at_the_saddle": "C–H 1.75 Å", "log10_prefactor": 14.4}, {"step": "Cl* + H* → HCl*", "times": "2", "rev-vdW-DF2": [1.54, 1.6, -3.3, -0.4, 1.7], "r²SCAN+rVV10": [1.88, 1.97, -7.2, -3.6, -1.1], "optB88-vdW": [1.56, 1.66, -3.9, -0.9, 1.2], "RPBE": [1.42, 1.58, -3.1, -0.2, 1.8], "bonds_at_the_saddle": "Cl–H 1.48 Å", "log10_prefactor": 13.7}, {"step": "HCl* → HCl(g)", "times": "2", "rev-vdW-DF2": [0.26, 0.26, 11.5, 11.9, 12.1], "r²SCAN+rVV10": [0.25, 0.25, 11.6, 12.0, 12.2], "optB88-vdW": [0.28, 0.28, 11.2, 11.7, 11.9], "RPBE": [-0.02, 0.0, 13.0, 13.1, 13.1], "log10_prefactor": 14.1}, {"step": "C* + O* → CO*", "times": "4", "rev-vdW-DF2": [1.52, 2.09, -9.1, -5.2, -2.5], "r²SCAN+rVV10": [1.65, 2.23, -10.5, -6.4, -3.5], "optB88-vdW": [1.73, 2.18, -10.1, -6.0, -3.2], "RPBE": [1.18, 1.85, -6.6, -3.2, -0.7], "bonds_at_the_saddle": "C–O 1.94 Å", "log10_prefactor": 13.1}, {"step": "CO* → CO(g)", "times": "4", "rev-vdW-DF2": [0.7, 0.7, 9.4, 10.6, 11.4], "r²SCAN+rVV10": [0.74, 0.74, 8.9, 10.2, 11.1], "optB88-vdW": [0.67, 0.67, 9.7, 10.8, 11.6], "RPBE": [0.06, 0.06, 13.0, 13.1, 13.1], "log10_prefactor": 16.7}]}, {"dose": "H2", "sum": "4 H2(g) + C2* + 6 Cl* → C2H2(g) + 6 HCl(g)", "steps": [{"step": "H2(g) → H2*", "times": "4", "rev-vdW-DF2": [-0.04, 0.0, 5.8, 5.7, 5.7], "r²SCAN+rVV10": [-0.04, 0.0, 5.8, 5.7, 5.7], "optB88-vdW": [-0.06, 0.0, 5.8, 5.7, 5.7], "RPBE": [0.01, 0.01, 5.8, 5.7, 5.7]}, {"step": "H2* → 2 H*", "times": "4", "rev-vdW-DF2": [-0.45, 0.68, 3.5, 4.6, 5.3], "r²SCAN+rVV10": [-0.78, 0.42, 6.2, 6.8, 7.3], "optB88-vdW": [-0.41, 0.79, 2.3, 3.6, 4.5], "RPBE": [-0.34, 0.83, 2.0, 3.3, 4.3], "bonds_at_the_saddle": "H–H 1.23 Å", "log10_prefactor": 10.6}, {"step": "C2* + H* → CHC*", "rev-vdW-DF2": [-0.51, 0.91, 3.4, 5.0, 6.2], "r²SCAN+rVV10": [-0.44, 1.09, 1.4, 3.4, 4.9], "optB88-vdW": [-0.47, 0.88, 3.7, 5.3, 6.4], "RPBE": [-0.6, 0.92, 3.2, 4.9, 6.1], "bonds_at_the_saddle": "C–H 1.72 Å", "log10_prefactor": 13.0}, {"step": "CHC* + H* → C2H2*", "values": "as above"}, {"step": "C2H2* → C2H2(g)", "values": "as above"}, {"step": "Cl* + H* → HCl*", "times": "6", "values": "as above"}, {"step": "HCl* → HCl(g)", "times": "6", "values": "as above"}]}]}, "competing_reactions": {"fastest_steps_of_each_reactant_and_ligand": {"Cu(acac)2*": [{"step": "Cu(acac)2* → Cu(acac)* + acac*", "note": "Its lowest proposed path had no saddle. Any further barrier is the height of a pose on that path over the lowest one. In DFT further bonds parted beyond its top.", "rev-vdW-DF2": [-0.45, 0.0, 13.0, 13.1, 13.1], "r²SCAN+rVV10": [-0.52, 0.0, 13.0, 13.1, 13.1], "optB88-vdW": [-0.38, 0.0, 13.0, 13.1, 13.1], "RPBE": [-0.81, 0.0, 13.0, 13.1, 13.1], "log10_prefactor": 13.1}, {"step": "Cu(acac)2* → Cu(CH3C(O)CHC(CH2)O)(acac)* + H*", "rev-vdW-DF2": [0.23, 0.77, 5.1, 6.2, 7.0], "r²SCAN+rVV10": [0.02, 0.74, 5.3, 6.4, 7.2], "optB88-vdW": [0.28, 0.79, 4.8, 6.0, 6.9], "RPBE": [0.52, 1.01, 2.4, 4.1, 5.2], "bonds_at_the_saddle": "C–H 1.75 Å", "log10_prefactor": 13.0}, {"step": "Cu(acac)2* + H* → Cu(acac)* + Hacac*", "note": "Its top isn't a converged saddle, but is held where a learned potential's was.", "rev-vdW-DF2": [0.51, -0.8, 1.6, 3.3], "r²SCAN+rVV10": [0.61, 1.5, -2.5, 0.2, 2.1], "optB88-vdW": [0.57, 1.44, -1.8, 0.8, 2.6], "RPBE": [0.54, 1.49, -2.4, 0.3, 2.2], "log10_prefactor": 13.4}, {"step": "Cu(acac)2* → Cu(acac)2(g)", "rev-vdW-DF2": [4.47, 4.47, -28.4, -20.1, -14.4], "r²SCAN+rVV10": [4.61, 4.61, -29.8, -21.4, -15.4], "optB88-vdW": [4.74, 4.74, -31.2, -22.5, -16.4], "RPBE": [2.16, 2.16, -3.7, 0.2, 2.9], "log10_prefactor": 19.2}], "AlCl3*": [{"step": "AlCl3* → AlCl2* + Cl*", "values": "as above"}, {"step": "AlCl3* → AlCl3(g)", "rev-vdW-DF2": [1.56, 1.56, 0.1, 2.8, 4.7], "r²SCAN+rVV10": [1.78, 1.78, -2.2, 0.9, 3.1], "optB88-vdW": [1.61, 1.61, -0.4, 2.4, 4.3], "RPBE": [0.78, 0.78, 8.4, 9.7, 10.6], "log10_prefactor": 16.6}], "H2*": [{"step": "H2* → H2(g)", "values": "as above"}, {"step": "H2* → 2 H*", "values": "as above"}], "acac*": [{"step": "acac* → CH3CCHC(CH3)O* + O*", "values": "as above"}, {"step": "acac* → CH3C(O)CHC(CH2)O* + H*", "rev-vdW-DF2": [0.11, 1.04, 2.7, 4.3, 5.5], "r²SCAN+rVV10": [0.02, 1.05, 2.6, 4.2, 5.4], "optB88-vdW": [0.16, 1.06, 2.5, 4.1, 5.3], "RPBE": [0.54, 1.29, 0.1, 2.1, 3.6], "bonds_at_the_saddle": "C–H 1.70 Å", "log10_prefactor": 13.5}]}, "the_precursor_alone": {"about": "One dose and purge of the precursor on the clean face at 400 °C, in rev-vdW-DF2's simulation.", "gases_given_off_less_taken_up_per_nm2": {"H2(g)": 4.8, "Cu(acac)2(g)": -2.5, "CH3CCH(g)": 0.4, "C2H2(g)": 0.36, "CH3CHCHC(CH3)O(g)": 0.34, "C2H4(g)": 0.0052}, "left_on_each_nm2": {"O*": 5.3, "Al*": 3.0, "CHCC*": 2.9, "Al(acac)*": 2.2, "Cu*": 2.0, "CH3CCHCCH2*": 0.37}, "one_of_its_routes": "CuAl2(s) + Cu(acac)2(g) → 2 Al(acac)* + 2 Cu*", "steps": [{"step": "Cu(acac)2(g) → Cu(acac)2*", "values": "as above"}, {"step": "Cu(acac)2* → Cu(acac)* + acac*, with no saddle by assumption", "values": "as above"}, {"step": "Cu(acac)* → Cu* + acac*", "values": "as above"}, {"step": "1/2 CuAl2(s) → 1/2 Cu(s) + Al*", "times": "2", "reaction_energy_eV": {"rev-vdW-DF2": 0.27, "r²SCAN+rVV10": 0.19, "optB88-vdW": 0.28, "RPBE": 0.27}}, {"step": "Al* + acac* → Al(acac)*", "times": "2", "note": "Its top is the highest of several saddles.", "rev-vdW-DF2": [-0.12, 0.63, 6.3, 7.5, 8.3], "r²SCAN+rVV10": [-0.12, 0.85, 3.9, 5.5, 6.6], "optB88-vdW": [-0.15, 0.57, 7.0, 8.0, 8.7], "RPBE": [0.15, 0.74, 5.2, 6.5, 7.5], "bonds_at_the_saddle": "Al–O 2.24 Å", "log10_prefactor": 13.0}, {"step": "Cu(s) → Cu*", "reaction_energy_eV": {"rev-vdW-DF2": 0.0, "r²SCAN+rVV10": -0.02, "optB88-vdW": 0.02, "RPBE": -0.13}}]}, "by_thermodynamics": {"about": "Each reactant's most favourable overall reaction by itself or with the film, whatever its rate, among the calculated solids and this network's gases, by rev-vdW-DF2's free energy at 300 °C.", "Cu(acac)2": {"reaction": "17 CuAl2(s) + Cu(acac)2(g) → 4/3 Al2O3(s) + 10/3 Al4C3(s) + 18 CuAl(s) + 7 H2(g)", "electronic energy, and free energy at 200, 300 and 400 °C with each gas at 1 bar, in eV": {"rev-vdW-DF2": [-17.34, -20.57, -20.88, -21.2], "r²SCAN+rVV10": [-19.8, -23.02, -23.34, -23.66], "optB88-vdW": [-19.95, -23.18, -23.49, -23.81], "RPBE": [-11.14, -14.36, -14.67, -14.99]}, "agreement": "The functionals agree on the sign at 300 °C, where they differ by up to 8.82 eV, or 43% of its mean size."}, "AlCl3": {"reaction": "AlCl3(g) → 1/2 [AlCl3]2(g)", "electronic energy, and free energy at 200, 300 and 400 °C with each gas at 1 bar, in eV": {"rev-vdW-DF2": [-0.63, -0.22, -0.14, -0.06], "r²SCAN+rVV10": [-0.72, -0.3, -0.23, -0.15], "optB88-vdW": [-0.65, -0.24, -0.16, -0.08], "RPBE": [-0.46, -0.05, 0.03, 0.11]}, "agreement": "The functionals disagree on the sign at 300 °C, where they differ by up to 0.26 eV, or 186% of its mean size."}, "H2": "none"}, "decomposition_in_the_gas": {"method": "Single points in Gaussian bases in our DFT code, on PBE0-D3(BJ) structures, for the single steps that a search with the learned potential OrbMol-v2 found likeliest. Saddles have transition-state theory's rates, and bonds that break without one a ceiling, from rejoining at every collision. The rates are for 10 Pa of the vapour in 100 Pa of N2, and are forward ones alone, so less is lost where the products rejoin. Surfaces, chains and routes of several steps aren't counted, and can be far faster. Against 5 measured rates of silanes' and aluminium alkyls' eliminations at high pressure, the rates were off by a mean factor of 18.1 in ωB97M-V, 19.8 in PBE0-D3(BJ) and 86.0 in r²SCAN-D4. As free-energy barriers, in ωB97M-V, 8 differences between them of over 0.2 eV (0.68 on average) were 29% off, and 100% had the right sign. So ωB97M-V missed our pass mark (tenfold, with differences under 50% off and 85% right in sign). No transition metal's rate was checked, nor the slowing at low pressure. These rates aren't in the simulation.", "Cu(acac)2": {"fastest_at_400_°C": "Cu(acac)2 → Cu(acac) + acac", "log10 of a ceiling on the calculated channels' forward rate per second at 200, 300 and 400 °C": {"ωB97M-V": [-11.2, -6.0, -2.1], "PBE0-D3(BJ)": [-11.6, -6.8, -3.0], "r²SCAN-D4": [-8.2, -4.2, -1.4], "ωB97M(2)": [-9.2, -4.1, -0.4]}}, "AlCl3": {"fastest_at_400_°C": "AlCl3 → AlCl2 + Cl", "log10 of a ceiling on the calculated channels' forward rate per second at 200, 300 and 400 °C": {"ωB97M-V": [-40.4, -30.4, -24.0], "PBE0-D3(BJ)": [-38.6, -28.8, -22.6], "r²SCAN-D4": [-38.8, -29.1, -22.9], "ωB97M(2)": [-39.3, -29.6, -23.4], "CCSD(T)": [-39.3, -29.6, -23.4]}, "notes_on_the_results": {"doubts": ["The splitting of Al2Cl6 isn't counted as decomposition. In ωB97M-V, 0.134% of the formula units in 10 Pa are single AlCl3 at 100 °C, and 99.8% at 400 °C. The total lacks their reactions with each other, and the oligomers' own channels."]}}, "H2": {"fastest_at_400_°C": "H2 → 2 H", "log10 of a ceiling on the calculated channels' forward rate per second at 200, 300 and 400 °C": {"ωB97M-V": [-39.8, -31.6, -25.8], "PBE0-D3(BJ)": [-38.0, -30.1, -24.5], "r²SCAN-D4": [-39.4, -31.3, -25.6], "ωB97M(2)": [-39.8, -31.6, -25.8], "CCSD(T)": [-40.2, -31.9, -26.1]}}}}, "simulated_growth": {"about": "Simulated every 25 °C. Growth is the metal's atoms a nm² in the last cycle, and counts from 0.15. It's unlimited, as in chemical vapour deposition, if it's over 30 or if a dose of the precursor by itself still deposits over a quarter as much after 200 to 1,900 s of it, on the shared steps, which lack any traps or routes that this cycle's add. That deposit may then still be changing, by tenfold or more. What one reactant deposits otherwise is named at about that share, and etching is a net loss of the metal. Such rates assume an endless supply of gas. Self-limited growth needn't be saturated, since the cycle may clear the residues that stop a reactant by itself. A window is where growth is self-limited, the metal's share of the deposit is within 9 at.% of the film's, the precursor doesn't go on depositing with its residues, and no foreign solid is named. One is named only if it's favoured at the end of every dose (in unlimited growth, of the precursor's), among the elements and the incomplete set of compounds, nearly all binary, that were calculated. The face also has to hold over one atom a nm² of each of its foreign elements, even if only in whole ligands, so a solid may be favoured within a window too. Of several, the one that gains most for each of its atoms is named, though another may be more stable. All four functionals put every checked deposition from a halide, a carbonyl or RuO4 too far uphill, by about half of its enthalpy's mean size, so a lack of growth, or etching, may be false even where they agree.", "doubt": "Any metal from the precursor by itself grows at this compound face's rates, though it would soon cover the face, so such growth may be false. As the precursor lands, a ligand already lets go of much of its hold on the metal, so its binding includes that, and its first barriers aren't those of the whole molecule. Whether a search finds such a form is partly chance, and can make similar precursors' binding differ by over 2 eV. The precursor's carbon has no sink in the model's main runs, so any that stays shuts the face, and limits the growth by assumption. A lack of deposition by the precursor alone, or a window's upper end, is therefore no sign that it's stable. In the other limit, if its carbon can also become graphite with no barrier, which may be too easy, the precursor alone still stops up to 650 °C in rev-vdW-DF2. Other residues, or fragments that don't reach bare C, can still shut the face, so that is no sign of stability either. No calculated solid limits how fast AlHCl2 can leave, so that volatility is assumed. Near or below the simulated amounts of Cu*, C*, Cl* and O*, DFT's layers rebuild the face or react, so their saturation is unsure, and a real face may go on reacting.", "rev-vdW-DF2": {"outcomes": {"50 to 100 °C": "no growth of CuAl2, with solid Al2O3 favoured", "125 to 300 °C": "no growth of CuAl2, with solid C favoured", "325 to 350 °C": "no growth of CuAl2, with solid Al2O3 favoured", "375 to 525 °C": "no growth of CuAl2", "550 °C": "self-limited growth, off the film's composition", "575 °C": "no growth of CuAl2", "600 to 625 °C": "etching", "650 °C": "etching; a dose converts or removes nearly all of the main solid within reach, so the amounts may depend on that assumed depth"}, "°C": [100, 150, 200, 250, 300, 350, 400], "Cu in a cycle": [0, -0.0057, -0.028, 0.0076, 0.022, 0, 0], "Al in a cycle": [0, -0.035, -0.061, 0, -0.0063, 0, 0], "Cu from the precursor alone, with no sink for its carbon": [0, 0, 0, 0, 0, 0, 0], "Cu from the precursor alone, if its residues can form solids, and its carbon graphite, with no barrier": [0, 0, 0, 0, 0.0072, 0.017, 0], "still_changing_in_the_last_cycle": "200 and 300 °C", "C left in broken ligands by its first dose": [11, 11, 11, 11, 11, 11, 10], "at_400_°C_where_the_cycles_give_no_growth": {"left_on_each_nm2": {"O*": 15, "Cu*": 6.5, "Cl*": 2.2, "CuCl*": 0.21}, "most_limiting_step": "None was confirmed. Making CH3CCHCCH2* → CH2CCH* + CH3C* ten times faster both ways raises the growth a few cycles later from 3.4e-06 to 6.9e-05, the most of 3 tried that pile up no residue, but that gain fades. Over the last 20 of 200 more cycles the mean growth is -3.3e-06 with that haste, and -1.8e-08 without. No other step was followed so long."}}, "r²SCAN+rVV10": {"outcomes": {"50 to 150 °C": "no growth of CuAl2, with solid Al2O3 favoured", "175 to 300 °C": "no growth of CuAl2, with solid C favoured", "325 to 550 °C": "no growth of CuAl2, with solid Al2O3 favoured", "575 to 600 °C": "no growth of CuAl2", "625 to 650 °C": "self-limited growth, off the film's composition"}, "°C": [100, 150, 200, 250, 300, 350, 400], "Cu in a cycle": [0, 0, 0, 0, 0.011, 0, 0], "Al in a cycle": [0, 0, -0.0053, 0, 0, 0, 0], "Cu from the precursor alone, with no sink for its carbon": [0, 0, 0, 0, 0, 0, 0], "Cu from the precursor alone, if its residues can form solids, and its carbon graphite, with no barrier": [0, 0, 0, 0, 0, 0.0082, 0], "still_changing_in_the_last_cycle": "400 °C", "C left in broken ligands by its first dose": [10, 10, 11, 11, 11, 11, 11], "at_400_°C_where_the_cycles_give_no_growth": {"left_on_each_nm2": {"O*": 15, "Cu*": 6.4, "Cl*": 3.9, "CuCl*": 0.055}, "most_limiting_step": "Cu(acac)2* → Cu(acac)* + acac*, in the dose and purge of Cu(acac)2. Its barrier on the bare face is 0.00 eV. Made ten times faster both ways, it raises the growth a few cycles later from 0.00018 to 0.00077, the most of 15 tried that pile up no residue. Over the last 20 of 200 more cycles the mean growth is 0.00015 with that haste, and 8.2e-05 without."}}, "optB88-vdW": {"outcomes": {"50 to 100 °C": "no growth of CuAl2, with solid Al2O3 favoured", "125 to 300 °C": "no growth of CuAl2, with solid C favoured", "325 to 525 °C": "no growth of CuAl2", "550 to 600 °C": "etching", "625 to 650 °C": "etching; a dose converts or removes nearly all of the main solid within reach, so the amounts may depend on that assumed depth"}, "°C": [100, 150, 200, 250, 300, 350, 400], "Cu in a cycle": [0, 0, 0.09, 0.028, 0.0094, 0, 0], "Al in a cycle": [0, 0, -0.18, -0.022, 0, 0, 0], "Cu from the precursor alone, with no sink for its carbon": [0, 0, 0, 0, 0, 0, 0], "Cu from the precursor alone, if its residues can form solids, and its carbon graphite, with no barrier": [0, 0, 0, 0, 0.0073, 0.016, 0], "still_changing_in_the_last_cycle": "200 and 275 to 300 °C", "C left in broken ligands by its first dose": [11, 11, 11, 11, 11, 11, 8.5], "at_400_°C_where_the_cycles_give_no_growth": {"left_on_each_nm2": {"O*": 15, "Cu*": 6.5, "Cl*": 3.8, "CuCl*": 0.19}, "most_limiting_step": "The face is still slowly filling with O, of which the doses remove less than they bring."}}, "RPBE": {"outcomes": {"50 to 75 °C": "no growth of CuAl2, with solid Al2O3 favoured", "100 to 325 °C": "no growth of CuAl2, with solid C favoured", "350 to 400 °C": "no growth of CuAl2", "425 to 475 °C": "etching", "500 to 650 °C": "etching; a dose converts or removes nearly all of the main solid within reach, so the amounts may depend on that assumed depth"}, "°C": [100, 150, 200, 250, 300, 350, 400], "Cu in a cycle": [0.015, 0.0061, 0.006, 0.033, -0.0069, 0, -0.059], "Al in a cycle": [-0.01, 0, -0.0091, -0.027, -0.018, 0, -0.12], "Cu from the precursor alone, with no sink for its carbon": [0, 0, 0, 0, 0, 0.011, 0.011], "Cu from the precursor alone, if its residues can form solids, and its carbon graphite, with no barrier": [0, 0, 0, 0, 0, 0.016, 0.013], "still_changing_in_the_last_cycle": "50 to 100, 275 to 300 and 350 °C", "earlier_cycles_that_did_grow_where_the_last_doesn't,_if_ten_or_more": {"50 °C": 16, "100 °C": 10, "125 °C": 11}, "C left in broken ligands by its first dose": [3.1, 11, 11, 11, 11, 11, 11], "at_400_°C_where_the_cycles_give_no_growth": {"left_on_each_nm2": {"O*": 13, "Cu*": 7.0, "Cl*": 2.3, "CuCl*": 1.1}}}, "rev-vdW-DF2, if every adsorbate crowds every other": {"50 to 200 °C": "no growth of CuAl2, with solid Al2O3 favoured", "225 to 400 °C": "no growth of CuAl2, with solid C favoured", "425 to 550 °C": "no growth of CuAl2, with solid Al2O3 favoured", "575 to 650 °C": "no growth of CuAl2"}, "rev-vdW-DF2, if a metal atom can join or leave the film with one halogen, as at a kink": {"50 to 100 °C": "no growth of CuAl2, with solid Al2O3 favoured", "125 to 300 °C": "no growth of CuAl2, with solid C favoured", "325 to 350 °C": "no growth of CuAl2, with solid Al2O3 favoured", "375 to 525 °C": "no growth of CuAl2", "550 °C": "self-limited growth, off the film's composition", "575 °C": "no growth of CuAl2", "600 to 625 °C": "etching", "650 °C": "etching; a dose converts or removes nearly all of the main solid within reach, so the amounts may depend on that assumed depth"}}, "one_simulated_cycle": {"about": "Cycle 55 of rev-vdW-DF2's simulation at 550 °C, on each nm². Only the largest amounts are given.", "doses": [{"dose": "Cu(acac)2", "gases_given_off_less_taken_up": {"H2(g)": 1.4, "Cu(acac)2(g)": -0.32, "CO(g)": 0.21, "C2H2(g)": 0.14, "CH3CHCHC(CH3)O(g)": 0.074, "CH3CCH(g)": 0.029}, "left_after_its_purge": {"O*": 13, "Cu*": 6.5, "CHCC*": 0.66, "C*": 0.11, "C2*": 0.074}, "change_in_solids": {"Cu(s)": 0.32}}, {"dose": "AlCl3", "gases_given_off_less_taken_up": {"AlCl3(g)": -3.6, "AlCl(g)": 3.6, "CO(g)": 0.98, "HCl(g)": 0.62, "CuCl(g)": 0.15, "AlHCl2(g)": 0.034}, "left_after_its_purge": {"O*": 12, "Cu*": 6.5, "Cl*": 6.0, "C*": 1.0, "CuCl*": 0.36, "C2*": 0.098}, "change_in_solids": {"Cu(s)": -0.51}}, {"dose": "H2", "gases_given_off_less_taken_up": {"HCl(g)": 6.4, "H2(g)": -3.8, "C2H2(g)": 0.6, "CH3(g)": 0.017, "CH3CCH(g)": 0.0072}, "left_after_its_purge": {"O*": 12, "Cu*": 6.5}, "change_in_solids": {"Cu(s)": 0.36}}]}, "simulated_window_up_to_400_°C": {"rev-vdW-DF2": "none", "r²SCAN+rVV10": "none", "optB88-vdW": "none", "RPBE": "none", "agreement": "No functional has one.", "rev-vdW-DF2, if every adsorbate crowds every other": "none", "rev-vdW-DF2, if a metal atom can join or leave the film with one halogen, as at a kink": "none"}}